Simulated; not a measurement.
{"formula": "Sc8C4O", "space_group": "R-3m", "property": "optical response and colour of a metal", "method": {"name": "r²SCAN", "program": "dft", "known_error": "In our tests on 21 metals, its reflectance near 633 nm missed the measured one by 4 percentage points in the median, but by 19 to 28 in copper, TiN and AuAl₂, and in an earlier test by 38 in VN."}, "notes": ["The spectrum is that of independent particles, without local fields or spin–orbit coupling. The free electrons' damping isn't calculated, but taken as 0.1 eV. The transitions between bands are smeared by 0.1 eV, and their lifetimes, which would smooth peaks and dips, are left out.", "A reflectance is a flat surface's at normal incidence, and the colour is that of its mirror reflection in daylight. They and ε are means over polarisations. The film is free-standing and has that mean ε, and the sunlight is AM1.5G. The sphere is far smaller than the wavelength, and a value for a range is a mean over photon energy. The dip is the lowest clear local minimum from 390 to 750 nm, and its place is only rough.", "The lowest plasmon is taken as the first energy at which ε₁ rises through zero with an ε₂ under 2, or under 5 if that zero is sharp. The strongest peak of energy loss can lie far higher. Over 8 eV ε₁ often grazes zero, so the plasmon can be many eV wide, and another zero could have counted. Its energy hasn't been tested against measurement."], "structure": {"cell": {"a": 6.625, "c": 16.098}, "sites": [["Sc", "6c", 0, 0, 0.2577], ["Sc", "18h", 0.1632, 0.8368, 0.5891], ["C", "3a", 0, 0, 0], ["C", "9e", 0.5, 0, 0], ["O", "3b", 0, 0, 0.5]], "relaxed_in": "r²SCAN", "starting_structure": "a calculated one from the Alexandria database"}, "values": {"unscreened_plasma_energy_of_free_electrons_eV": 0.71, "least_unscreened_plasma_energy_over_polarisations_eV": 0.63, "polarisation_of_plasmon_and_onset": "across c", "lowest_plasmon_eV": 12.36, "interband_onset_eV": null, "reflectance_percent": {"450 nm": 32, "550 nm": 35, "633 nm": 44, "650 nm": 45}, "permittivity_at_633_nm": {"ε1": 2.6, "ε2": 13}, "dip_in_reflectance": {"wavelength_nm": 390, "reflectance_percent": 26}, "interband_ε2": {"0.5 eV": 19, "0.75 eV": 19, "1 eV": 13, "1.25 eV": 9.9, "1.5 eV": 12, "2 eV": 12, "3 eV": 6.3, "5 eV": 7.1}, "colour_CIELAB": {"L*": 67, "a*": 5, "b*": 6, "C*": 7}, "sunlight_absorbed_by_an_opaque_piece_percent": 61, "daylight_through_a_10_nm_film_percent": 42, "width_of_hyperbolic_range_eV": 0.0, "absorption_of_a_small_sphere_in_water_um2_per_um3": {"400 to 700 nm": 18, "700 to 1350 nm": 5.3}, "mean_interband_ε2_from_800_to_2500_nm": 14}, "ground_state": {"method": "r²SCAN", "program": "dft", "energy_above_hull_meV_per_atom": 24, "magnetic_order": "none"}, "notes_on_the_results": {"notes": ["The free electrons' plasma energy is 0.71 eV (0.7 across c and 0.6 along c). The plasmon is given for light polarised across c, where the crystal conducts best. That polarisation's ε₁ first rises through zero at 7.32 eV, but with an ε₂ of 3.9 that is too damped to count as a plasmon. With such a loss a zero counts only if its width is under a fifth of its energy, and this one's width is 1.61 eV. The lowest zero that is sharp, or has little loss, is the plasmon at 12.36 eV.", "Up to 8 eV, the mean ε₂ of the transitions between bands has local peaks of 17 at 1.8 eV and 8.3 at 6.1 eV. For light polarised across c, the ε₂ of the transitions between bands is already over 1 at 0.3 eV, the lowest energy that is looked at, so no onset is given. A clear window, in which it stays under 1 just above the plasmon, is looked for only where the plasmon lies under 5 eV.", "At 633 nm, depending on the polarisation, it reflects 42% across c and 47% along c, a contrast of 5 points.", "Between 0.5 and 5 eV, a small sphere of it in water absorbs with its most prominent peak at 2.96 eV, where its cross-section for each volume is 24 μm² per μm³ and ε is 2.9 + 6.3i for the polarisation that absorbs most. By 5 eV that cross-section has risen further, to 44. The sphere's plasmon needs ε₁ near −3.5 and a small ε₂.", "From 7.33 eV to 7.63 eV, ε₁ is negative for one polarisation and positive for another, and that is the widest of several such stretches. But to count as hyperbolic it has to be larger in size than ε₂ in both, and no such range is 0.05 eV wide. Within that stretch it comes nearest at 7.48 eV, where ε is 0.59 + 4.6i across c and −0.67 + 3.6i along c."]}, "run_times": {"this_property": ["r²SCAN single point with independent-particle optics (13 atoms, 7×7×7 k-mesh, 160 bands, k·p interpolation between the k-points): 67 s on 4 vCPUs (AMD EPYC)."]}}